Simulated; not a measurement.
{"formula": "NiTiO3", "space_group": "R-3", "property": "the optical frequencies, with the atoms that move in each", "method": {"name": "lattice dynamics at Γ, starting from the crystal as relaxed in optB86b-vdW", "program": "VASP 6.6.1", "run_in": "optB86b-vdW", "as_run": ["VASP calculated the vibrations at Γ from displacements in optB86b-vdW, for the relaxed crystal, in its magnetic order."], "in_general": "The harmonic frequencies at the zone centre of the primitive cell are calculated in the ground state's own method and magnetic order, for a metal or an insulator. They leave out the longitudinal shift, anharmonicity and the rest of the zone, so they can't show that a crystal is stable. Against 15 or more crystals' measurements, r²SCAN's and HSE06's highest frequency was typically 2 or 3% off, more if soft. Our DFT code gives the force constants, or VASP the forces on displaced atoms, from which our own scripts take them. The scripts impose the crystal's symmetry and the acoustic sum rule, and find the modes."}, "notes": ["VASP calculated the vibrations at Γ from displacements in optB86b-vdW, for the relaxed crystal, in its magnetic order."], "values": {"lowest_optical_vibration_at_Γ_in_cm⁻¹": 192, "highest_vibration_at_Γ_without_the_longitudinal_shift_in_cm⁻¹": 656}, "structure": {"cell": {"a": 5.034, "c": 13.659}, "sites": [["Ni", "6c", 0, 0, 0.1511], ["Ti", "6c", 0, 0, 0.3561], ["O", "18f", 0.0121, 0.698, 0.2523]], "relaxed_in": "optB86b-vdW", "starting_structure": "a measured one from the Crystallography Open Database"}, "notes_on_the_results": {"notes": ["Optical vibrations at Γ in cm⁻¹, each with the element that has the largest share of its kinetic energy: 192 (82% Ni), 224 (80% Ti), 228 (×2, 86% Ni), 228 (×2, 49% Ti), 266 (52% Ni), 279 (×2, 93% O), 302 (×2, 78% O), 329 (×2, 54% Ti), 343 (51% O), 380 (99% O), 409 (×2, 94% O), 438 (×2, 76% O), 456 (96% O), 463 (75% O), 524 (×2, 87% O), 585 (×2, 87% O), 634 (97% O), 656 (99% O). In a polar crystal these are the transverse frequencies.", "Each element's frequency in cm⁻¹, if one of its atoms moved in every primitive cell, all in step, with the other atoms held, as a root mean square over sites and directions: Ni 224, Ti 318 and O 440. The root mean square of all the frequencies at Γ, with the three acoustic ones as zero, is 383 cm⁻¹."]}, "run_times": {"this_calculation": ["VASP, optB86b-vdW forces in one displaced cell for Γ phonons, 10 runs (20 atoms, 108 k-points, spin-polarised): 12 to 17 min each on 16 vCPUs, summing to 2.3 h."]}}